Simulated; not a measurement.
{"formula": "Tl3VCl7", "space_group": "Cm", "property": "band gap", "method": {"name": "HSE06, without phonons or spin–orbit coupling", "program": "dft", "known_error": "In our tests on 44 magnetic insulators of 3d metals, HSE06 missed the measured gap, mostly an edge of absorption, by 0.7 eV on average, and was usually too wide."}, "notes": ["The least direct gap is taken within one spin.", "Spin–orbit coupling, which is left out, may narrow this gap.", "In our tests on 202 insulators with thallium, it took 0.15 eV off the gap in the median, and up to 1.0.", "HSE06's band edges were sought on its k-mesh, at points where the ground state's bands lie at or near their edges, and where its own levels pointed to a narrower gap. So a place that symmetry doesn't fix is usually taken from those bands, and is only rough.", "HSE06 can hold up moments and open a false gap in a compound that is really a metal, as many with one d electron or a mixed valence are.", "HSE06 with spin–orbit coupling isn't set up here for magnets.", "Coordinates of k are in the reciprocal axes of the conventional cell.", "The remaining notes are on the crystal's structure and ground state.", "r²SCAN+U+rVV10 can choose the wrong magnetic order, or give one to a crystal that really has none.", "A U can give moments to a compound with one d electron that really has none, as it does the metal SrVO₃, and VO₂, whose ions really pair."], "caution": "The crystal's structure or ground state is in some doubt; see the notes after the results.", "values": {"band_gap_eV": 1.27, "gap_type": "indirect", "valence_top_at": "near k = (0.61, 0, 0.01)", "conduction_bottom_at": "Γ", "least_direct_gap_eV": 1.33, "least_direct_gap_at": "Γ", "band_gap_with_spin_orbit_eV": null, "sizes_of_the_largest_moments_within_atomic_spheres_μB": {"V": 0.99}}, "structure": {"cell": {"a": 9.411, "b": 9.798, "c": 7.163, "beta": 112.07}, "sites": [["Tl", "2a", 0, 0, 0], ["Tl", "4b", 0.0323, 0.2546, 0.4339], ["V", "2a", 0.5214, 0, -0.0753], ["Cl", "2a", 0.381, 0, 0.1234], ["Cl", "2a", 0.6612, 0, 0.7149], ["Cl", "2a", 0.9927, 0, 0.6093], ["Cl", "4b", 0.1877, 0.3306, 0.1173], ["Cl", "4b", 0.3682, 0.1728, 0.7252]], "relaxed_in": "r²SCAN+U+rVV10 (U = 1 eV on V)", "starting_structure": "a calculated one from the Alexandria database"}, "ground_state": {"method": "r²SCAN+U+rVV10", "program": "dft", "energy_above_hull_meV_per_atom": 83, "band_gap_eV": 0.54, "band_gap_with_spin_orbit_eV": 0.54, "magnetic_order": "ferromagnetic"}, "notes_on_the_results": {"notes": ["Both edges belong to the majority spin.", "The remaining notes are on the crystal's structure and ground state.", "The crystal's relaxation moved far from the starting structure."]}, "run_times": {"this_property": ["HSE06 single point with band energies (11 atoms, 3×3×3 k-mesh, bands at 9 k-points, spin-polarised): 72 s on 16 vCPUs (Intel Xeon)."]}}